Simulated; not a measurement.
{"formula": "GaAl2P3", "space_group": "Cc", "property": "spin–orbit splittings at the band edges", "method": {"name": "r²SCAN with spin–orbit coupling", "program": "dft", "known_error": "In our tests on 11 semiconductors with no atom heavier than tellurium, r²SCAN's split-off energies were typically 5% under the measured ones (in Carrier and Wei, arXiv:cond-mat/0403409), while its gaps are usually too narrow, and its spin splittings have had only one test against measurement (Sakano et al., arXiv:1205.3005)."}, "notes": ["The bands, and so the gap, were made self-consistent with spin–orbit coupling, with no atom moved.", "Coordinates of k are in the reciprocal axes of the conventional cell.", "The remaining notes are on the crystal's structure and ground state.", "The gap in r²SCAN is typically 20 to 30% too narrow, by our tests."], "structure": {"cell": {"a": 6.702, "b": 11.606, "c": 6.701, "beta": 109.48}, "sites": [["Ga", "4a", 0, 0.0831, 0], ["Al", "4a", 0.0002, 0.2498, 0.5001], ["Al", "4a", 0.4997, 0.0833, 0.5], ["P", "4a", 0.3749, 0.4168, 0.1252], ["P", "4a", 0.3752, 0.2502, 0.6251], ["P", "4a", 0.3749, 0.0834, 0.125]], "relaxed_in": "r²SCAN", "starting_structure": "a calculated one from the Alexandria database"}, "values": {"r²SCAN_gap_without_the_coupling_eV": 1.92, "r²SCAN_gap_with_the_coupling_eV": 1.9, "valence_top_at": "Γ", "conduction_bottom_at": "zone-boundary point k = (0, 1, 0)", "valence_split_off_energy_eV": 0.065, "valence_spin_splitting_meV": 0, "conduction_spin_splitting_meV": 0, "conduction_spin_splitting_coefficient_α_eV_Å": "under 0.05"}, "ground_state": {"method": "r²SCAN", "program": "dft", "energy_above_hull_meV_per_atom": 3, "magnetic_order": "none"}, "notes_on_the_results": {"notes": ["Without the coupling, the valence edge at Γ has three levels within 1.7 meV. With it, the second pair of levels there lies under 1 meV lower than the first, and the third 65 meV lower. That fits one threefold level which the crystal field has split, with a split-off energy of 65 meV, though the levels' orbitals weren't examined.", "Without the coupling, the conduction edge isn't a threefold level that lies clear of the other bands, so it gets no split-off energy.", "Spins at the valence edge: the band's two branches lie within 1 meV of each other. At Γ the level is fourfold, or nearly, so no one Rashba coefficient describes it.", "Spins at the conduction edge: the band's two branches lie within 1 meV of each other. Near the zone-boundary point k = (0, 1, 0) they have no splitting that is linear in k, or one with a coefficient under 0.05 eV Å."]}, "run_times": {"this_property": ["r²SCAN+SOC single point with band energies (12 atoms, 36 k-points, with a search for the band edges): 2.7 min on 16 vCPUs (AMD EPYC)."]}}